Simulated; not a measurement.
{"formula": "ZnAs", "space_group": "P-1", "property": "orbital make-up of the electronic states", "method": {"name": "r²SCAN, with Löwdin's projections of the states", "program": "our DFT code", "known_error": "In our tests on 61 crystals, our DFT code and VASP agreed within 0.05 eV on a centre and 1 point on a share nine times in ten, but another choice of orbitals often changes a share by 10 to 60% of itself, and typically moves a centre by 0.1 eV, or by 0.3 for an early metal's d and 0.7 for a metal's p."}, "notes": ["Our DFT code projects the states on free atoms' orbitals, made orthogonal by Löwdin's method, and our own script averages over energy, so counts and shares are approximate.", "A shell's centre is the mean energy of the middle 80% of its filled states, over all its element's atoms, and its marks are the means around their 10% and 90% points. Its count includes its share of the bonds, so a formally empty shell has one too.", "In our tests against measurement (in arXiv:1505.05245 and arXiv:2007.11150), r²SCAN put the d states of Zn and Cd 1.6 to 3.2 eV too high.", "Energies are from the Fermi level, and states are counted down to −17 eV. A shell may have gaps between its marks, so its centre is a mean and needn't be a level. Weight in a distant band can pull a mark far out, and the centre too.", "Densities of states are of both spins, and are converged to about 5%, except beside narrow peaks and in dips. Those at the Fermi level are averaged over about 0.1 eV, so beside a steep edge they take in its tail.", "The rest of the states lies in shells that aren't named, such as most elements' outer s, or in no orbital, as between the atoms. Most metals' empty p shells aren't projected on, so their neighbours' counts and shares take in part of that weight."], "values": {"filled_shells": {"Zn 3d": {"electrons_per_atom": 10.0, "centre_eV": -7.61, "lower_mark_eV": -7.8, "upper_mark_eV": -7.2}, "As 4s": {"electrons_per_atom": 1.8, "centre_eV": -11.35, "lower_mark_eV": -13.1, "upper_mark_eV": -5.8}, "As 4p": {"electrons_per_atom": 4.2, "centre_eV": -3.4, "lower_mark_eV": -7.1, "upper_mark_eV": -1.2}}, "states_at_the_fermi_level_per_eV_per_atom": 0.042, "mean_states_per_eV_per_atom_in_ranges_from_the_fermi_level": {"−1.5 to 0 eV": 0.23, "−0.3 to 0 eV": 0.045, "0 to 0.3 eV": 0.057, "0 to 1.5 eV": 0.17}, "shares_at_the_fermi_level_percent": {"As 4p": 76, "As 4s": 8, "Zn 3d": 3, "the rest": 14}, "states_at_the_fermi_level_per_eV_per_atom_of_its_element": {"Zn 3d": 0.002, "As 4s": 0.007, "As 4p": 0.064}}, "structure": {"cell": {"a": 4.184, "b": 4.19, "c": 5.823, "alpha": 107.08, "beta": 91.12, "gamma": 119.58}, "sites": [["Zn", "2i", 0.2217, 0.0644, 0.2072], ["As", "2i", 0.0949, 0.5572, 0.72]], "relaxed_in": "r²SCAN", "starting_structure": "a calculated one from the Alexandria database"}, "ground_state": {"method": "r²SCAN", "program": "our DFT code", "energy_above_hull_meV_per_atom": 46, "magnetic_order": "none"}, "notes_on_the_results": {"notes": ["Within 1.5 eV of the Fermi level the density of states, per eV and atom and averaged over about 0.1 eV, is highest (0.44) at the lower end of that range. Within 1.5 eV of the Fermi level it is lowest (0.028) at −0.05 eV.", "The remaining notes are on the crystal's structure and ground state.", "Another structure of this formula, a measured one (COD 4340532) in space group Pbca, lies 22 meV per atom below the crystal."]}, "run_times": {"this_property": ["Our DFT code, r²SCAN single point with density of states (4 atoms, 700 k-points, 4,104-point k-mesh for the density of states): 23 s on 16 vCPUs (AMD EPYC)."]}}